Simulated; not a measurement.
{"formula": "SrV4O10", "space_group": "Cm", "property": "electric field gradients and quadrupole couplings", "method": {"name": "r²SCAN+U (U = 1 eV on V)", "program": "dft", "known_error": "In our tests on 74 crystals, none a known magnet or with a U, 83 quadrupole couplings lay typically 10% from the measured ones, but small ones can be far off, and in four salts with nearly degenerate d orbitals Fe's Mössbauer splittings were mostly 1.6 to 3 times too large."}, "notes": ["The gradients are for atoms at rest. Vzz is the tensor's principal value of largest size. A coupling is the size of eQVzz/h, for the isotope's tabulated quadrupole moment Q (Stone, IAEA, INDC(NDS)-0833, 2021). A site's number counts its element's sites in the structure's order.", "The gradients are those of the magnetic state, whose order, uneven filling of the orbitals or slight distortion can give a site a gradient or an asymmetry that the structure's symmetry forbids. Where it makes a site's atoms differ, the largest is given. An NQR line leaves out the hyperfine field of that order, which would split it.", "The remaining notes are on the crystal's structure and ground state.", "r²SCAN+U can choose the wrong magnetic order, or give one to a crystal that really has none.", "A U can give moments to a compound with one d electron that really has none, as it does the metal SrVO₃, and VO₂, whose ions really pair."], "caution": "Some of these results are doubtful; see the notes after them.", "values": {"sites": {"Sr": {"Vzz_1e21_V_per_m2": -4.95, "asymmetry": 0.5, "isotope": "87Sr", "quadrupole_coupling_size_MHz": 36.5, "highest_NQR_line_MHz": 5.96}, "V1": {"Vzz_1e21_V_per_m2": -5.36, "asymmetry": 0.72, "Vzz_axis": "at 78° to its shortest bond (to O)", "isotope": "51V", "quadrupole_coupling_size_MHz": 6.74, "highest_NQR_line_MHz": 1.36}, "V2": {"Vzz_1e21_V_per_m2": -3.62, "asymmetry": 0.51, "Vzz_axis": "along a", "isotope": "51V", "quadrupole_coupling_size_MHz": 4.55, "highest_NQR_line_MHz": 0.95}, "V3": {"Vzz_1e21_V_per_m2": 5.61, "asymmetry": 0.16, "Vzz_axis": "at 13° to its shortest bond (to O)", "isotope": "51V", "quadrupole_coupling_size_MHz": 7.05, "highest_NQR_line_MHz": 1.51}, "V4": {"Vzz_1e21_V_per_m2": 7.23, "asymmetry": 0.04, "Vzz_axis": "towards a neighbouring O", "isotope": "51V", "quadrupole_coupling_size_MHz": 9.09, "highest_NQR_line_MHz": 1.95}, "O1": {"Vzz_1e21_V_per_m2": -4.58, "asymmetry": 0.88, "isotope": "17O", "quadrupole_coupling_size_MHz": 2.84, "highest_NQR_line_MHz": 0.765}, "O2": {"Vzz_1e21_V_per_m2": 3.02, "asymmetry": 0.97, "isotope": "17O", "quadrupole_coupling_size_MHz": 1.87, "highest_NQR_line_MHz": 0.496}, "O3": {"Vzz_1e21_V_per_m2": 1.07, "asymmetry": 0.34, "isotope": "17O", "quadrupole_coupling_size_MHz": 0.661, "highest_NQR_line_MHz": 0.194}, "O4": {"Vzz_1e21_V_per_m2": -4.08, "asymmetry": 0.17, "isotope": "17O", "quadrupole_coupling_size_MHz": 2.52, "highest_NQR_line_MHz": 0.753}, "O5": {"Vzz_1e21_V_per_m2": 0.55, "asymmetry": 0.76, "isotope": "17O", "quadrupole_coupling_size_MHz": 0.34, "highest_NQR_line_MHz": 0.094}, "O6": {"Vzz_1e21_V_per_m2": -0.49, "asymmetry": 0.88, "isotope": "17O", "quadrupole_coupling_size_MHz": 0.305, "highest_NQR_line_MHz": 0.082}, "O7": {"Vzz_1e21_V_per_m2": -4.02, "asymmetry": 0.02, "isotope": "17O", "quadrupole_coupling_size_MHz": 2.49, "highest_NQR_line_MHz": 0.747}, "O8": {"Vzz_1e21_V_per_m2": 0.4, "asymmetry": 0.62, "isotope": "17O", "quadrupole_coupling_size_MHz": 0.248, "highest_NQR_line_MHz": 0.07}, "O9": {"Vzz_1e21_V_per_m2": 3.5, "asymmetry": 0.44, "isotope": "17O", "quadrupole_coupling_size_MHz": 2.17, "highest_NQR_line_MHz": 0.628}, "O10": {"Vzz_1e21_V_per_m2": 4.81, "asymmetry": 0.97, "isotope": "17O", "quadrupole_coupling_size_MHz": 2.97, "highest_NQR_line_MHz": 0.791}}}, "structure": {"cell": {"a": 11.649, "b": 3.704, "c": 8.92, "beta": 91.67}, "sites": [["Sr", "2a", 0, 0, 0], ["V", "2a", 0.1714, 0, 0.3622], ["V", "2a", 0.3431, 0, 0.6866], ["V", "2a", 0.469, 0, 0.3654], ["V", "2a", 0.6398, 0, 0.6846], ["O", "2a", 0.0046, 0, 0.393], ["O", "2a", 0.1725, 0, 0.6438], ["O", "2a", 0.174, 0, 0.182], ["O", "2a", 0.3207, 0, 0.4213], ["O", "2a", 0.3701, 0, 0.8678], ["O", "2a", 0.46, 0, 0.1795], ["O", "2a", 0.4824, 0, 0.6198], ["O", "2a", 0.6148, 0, 0.8653], ["O", "2a", 0.6404, 0, 0.4143], ["O", "2a", 0.8072, 0, 0.6662]], "relaxed_in": "r²SCAN+U (U = 1 eV on V)", "starting_structure": "a calculated one from the Materials Project"}, "ground_state": {"method": "r²SCAN+U", "program": "dft", "energy_above_hull_meV_per_atom": 19, "magnetic_order": "ferromagnetic", "kind_of_order_is_decided_in_this_method": false}, "notes_on_the_results": {"notes": ["By Löwdin's projections, V1's d orbitals hold 3.22 electrons, and dxy + dx²−y² − (dxz + dyz)/2 − dz² is −0.07, with z along the axis of Vzz; V3's d orbitals hold 3.20 electrons, and dxy + dx²−y² − (dxz + dyz)/2 − dz² is +0.25, with z along the axis of Vzz; V4's d orbitals hold 3.22 electrons, and dxy + dx²−y² − (dxz + dyz)/2 − dz² is +0.31, with z along the axis of Vzz. These counts move charge from anions to cations, so they compare only between sites with like neighbours, and to about 0.03 electron. A positive imbalance makes Vzz more positive, but uneven p orbitals, which aren't counted, often outweigh it.", "Where the asymmetry is near 1, Vzz's sign and axis say little.", "The remaining notes are on the crystal's structure and ground state.", "The crystal lies 19 meV per atom above another structure of this formula, one from the Materials Project in space group P-1.", "The magnetic order is undecided, since the lowest states are too close to rank with confidence.", "The electrons with a U may settle in several states, and this is the lowest that a search found in this cell."]}, "run_times": {"this_property": ["r²SCAN+U single point with electric field gradients (15 atoms, 288 k-points, spin-polarised): 43 s on 16 vCPUs (AMD EPYC).", "r²SCAN+U single point (15 atoms, 288 k-points, spin-polarised): 47 s on 16 vCPUs (AMD EPYC).", "Together these used 24 vCPU-minutes."]}}